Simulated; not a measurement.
{"formula": "SbAsTeSe2", "space_group": "R3m", "property": "dielectric response", "method": {"name": "r²SCAN perturbation theory for the field, and r²SCAN+rVV10 finite displacements for the vibrations, at 0 K", "program": "dft", "known_error": "In our tests against measurements, in r²SCAN, electronic permittivities were typically 5% off (81 crystals)."}, "notes": ["The remaining notes are on the crystal's structure and ground state.", "The ground state's two gaps alone don't show whether spin–orbit coupling has inverted the bands.", "Without spin–orbit coupling, a narrow gap in r²SCAN+rVV10 of a compound of Sb, Te, Hg or Tl can be too wide as well as too narrow.", "With spin–orbit coupling a gap in r²SCAN+rVV10 is usually too narrow, unless the bands are inverted, so it needn't be nearer the real one than the gap without."], "caution": "Some of these results are doubtful; see the notes after them.", "structure": {"cell": {"a": 3.994, "c": 29.117}, "sites": [["Sb", "3a", 0, 0, 0], ["As", "3a", 0, 0, 0.2115], ["Te", "3a", 0, 0, 0.8235], ["Se", "3a", 0, 0, 0.3875], ["Se", "3a", 0, 0, 0.6035]], "relaxed_in": "r²SCAN+rVV10", "starting_structure": "a calculated one, made by putting other elements into a structure from the Materials Project or the Crystallography Open Database and relaxing it with the learned potential PET-OMat"}, "values": {"static_permittivity": null, "electronic_permittivity": null, "ionic_permittivity": null, "refractive_index": null, "principal_refractive_indices": null, "birefringence": null, "reflectance_below_the_gap": null, "electronic_polarisability_Å3_per_formula_unit": null, "static_permittivity_tensor": null, "electronic_permittivity_tensor": null, "born_charges_e": null, "infrared_active_frequencies_cm-1": null, "permittivity_that_each_adds": null, "other_optical_frequencies_cm-1": null, "highest_polar_longitudinal_frequency_cm-1": null}, "ground_state": {"method": "r²SCAN+rVV10", "program": "dft", "energy_above_hull_meV_per_atom": 6, "magnetic_order": "none"}, "notes_on_the_results": {"notes": ["The numbers that follow are only as calculated, and are too unsure to count as results. In r²SCAN+rVV10 the least direct gap is only 0.28 eV, under our limit of 0.3 eV, below which the response to a field may not be converged.", "Electronic permittivity ε∞, with the ions held: 34.72 in the plane of a and b and 18.58 along c, with a mean of 29.34. Well below the gap and above the vibrations, the mean gives a refractive index of 5.416, and the birefringence is 1.582, with the lower index for a field along c. The least direct gap is only 0.28 eV in r²SCAN+rVV10, whose gaps are usually too narrow, so the electronic permittivity and the figures that grow with it may be too large. In our tests r²SCAN's ε∞ was 7% above measurement in GaAs, but 29% in Cu₂O, whose band edge has d states.", "Born charges in e, as means over directions: Sb +6.29 (principal values +2.68, +8.09 and +8.09), As +5.93 (principal values +2.28, +7.75 and +7.75), Te −2.50 (principal values −3.87, −3.87 and +0.24), Se1 −4.30 (principal values −5.57, −5.57 and −1.76), Se2 −5.42 (principal values −6.40, −6.40 and −3.44). For a shift and a field along c they are +2.68, +2.28, +0.24, −1.76 and −3.44.", "Static permittivity, with the ions free and the cell held: 234 in the plane of a and b and 23.5 along c, with a mean of 164. Of the 135 that the ions add to the mean permittivity, 117 comes from the vibration at 68 cm⁻¹ (kinetic energy 42% Sb, 33% Se and 16% As) and 15.7 from that at 49 cm⁻¹ (36% As, 23% Sb, 21% Te and 21% Se). The polar vibrations' mean frequency, weighted by what each adds and taken over inverse squares, is 65 cm⁻¹.", "Optical vibrations at Γ, without the longitudinal shift, in cm⁻¹: 49* (×2), 68* (×2), 82*, 133* (×2), 139* (×2), 149*, 190*, 218*. Those marked * are infrared-active. The lowest optical vibration's kinetic energy is 36% As, 23% Sb, 21% Te and 21% Se, and the highest one's 49% As, 18% Te, 17% Se and 16% Sb. With the field that a long polar wave brings, the highest frequency in any direction is 218 cm⁻¹.", "Spin–orbit coupling may invert the bands, and these values, which leave it out, could then be far off."]}, "run_times": {"this_property": ["r²SCAN+rVV10 finite-difference Γ-point phonons with their ground state (5 atoms, 392 k-points): 38 s on 16 vCPUs (AMD EPYC).", "r²SCAN DFPT permittivity and Born charges with their ground state (5 atoms, 392 k-points, further k-points of its own for the field's response): 62 s on 16 vCPUs (AMD EPYC).", "Together these used 27 vCPU-minutes."]}}